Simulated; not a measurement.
{"formula": "La2MnPt4Ge3", "space_group": "P-4m2", "property": "orbital make-up of the electronic states", "method": {"name": "r²SCAN, with Löwdin's projections of the states", "program": "our DFT code", "known_error": "In our tests on 61 crystals, our DFT code and VASP agreed within 0.05 eV on a centre and 1 point on a share nine times in ten, but another choice of orbitals often changes a share by 10 to 60% of itself, and typically moves a centre by 0.1 eV, or by 0.3 for an early metal's d and 0.7 for a metal's p."}, "notes": ["Our DFT code projects the states on free atoms' orbitals, made orthogonal by Löwdin's method, and our own script averages over energy, so counts and shares are approximate.", "A shell's centre is the mean energy of the middle 80% of its filled states, over all its element's atoms, and its marks are the means around their 10% and 90% points. Its count includes its share of the bonds, so a formally empty shell has one too.", "Energies are from the Fermi level, and states are counted down to −12 eV, or −17 for La 5d, Ge 4s and Ge 4p. A shell may have gaps between its marks, so its centre is a mean and needn't be a level. Weight in a distant band can pull a mark far out, and the centre too.", "Densities of states are of both spins, and are converged to about 5%, except beside narrow peaks and in dips. Those at the Fermi level are averaged over about 0.1 eV, so beside a steep edge they take in its tail.", "The rest of the states lies in shells that aren't named, such as most elements' outer s, or in no orbital, as between the atoms. Most metals' empty p shells aren't projected on, so their neighbours' counts and shares take in part of that weight.", "The d shell of La is wide enough to take in part of the neighbours' states, so its weight in the filled states and at the Fermi level can be too high.", "The f shell of La is empty in the free atom, so its count is mixed in from other states, and its weight in the filled states and at the Fermi level depends much on the projection.", "These states are calculated without spin–orbit coupling, which would split Pt 5d.", "The remaining notes are on the crystal's structure and ground state.", "r²SCAN can give a metal moments that are too large, or that the real one lacks, and can choose the wrong order."], "values": {"filled_shells": {"La 5d": {"electrons_per_atom": 2.1, "centre_eV": -2.75, "lower_mark_eV": -7.6, "upper_mark_eV": -0.3}, "La 4f": {"electrons_per_atom": 0.2, "centre_eV": -2.24, "lower_mark_eV": -5.2, "upper_mark_eV": -0.3}, "Mn 3d": {"electrons_per_atom": 5.5, "centre_eV": -3.34, "lower_mark_eV": -5.0, "upper_mark_eV": -1.7}, "Pt 5d": {"electrons_per_atom": 9.0, "centre_eV": -3.82, "lower_mark_eV": -5.4, "upper_mark_eV": -1.9}, "Ge 4s": {"electrons_per_atom": 1.4, "centre_eV": -9.24, "lower_mark_eV": -10.5, "upper_mark_eV": -2.9}, "Ge 4p": {"electrons_per_atom": 2.9, "centre_eV": -3.7, "lower_mark_eV": -6.1, "upper_mark_eV": -0.6}}, "states_at_the_fermi_level_per_eV_per_atom": 0.43, "mean_states_per_eV_per_atom_in_ranges_from_the_fermi_level": {"−1.5 to 0 eV": 0.52, "−0.3 to 0 eV": 0.51, "0 to 0.3 eV": 0.58, "0 to 1.5 eV": 0.47}, "shares_at_the_fermi_level_percent": {"La 5d": 27, "Pt 5d": 25, "Ge 4p": 23, "Mn 3d": 7, "La 4f": 3, "Ge 4s": 2, "the rest": 13}, "states_at_the_fermi_level_per_eV_per_atom_of_its_element": {"La 5d": 0.58, "La 4f": 0.069, "Mn 3d": 0.31, "Pt 5d": 0.27, "Ge 4s": 0.03, "Ge 4p": 0.33}}, "structure": {"cell": {"a": 4.373, "c": 10.208}, "sites": [["La", "2g", 0, 0.5, 0.2509], ["Mn", "1a", 0, 0, 0], ["Pt", "1c", 0.5, 0.5, 0.5], ["Pt", "1d", 0, 0, 0.5], ["Pt", "2g", 0, 0.5, 0.8711], ["Ge", "1b", 0.5, 0.5, 0], ["Ge", "2g", 0, 0.5, 0.6287]], "relaxed_in": "r²SCAN", "starting_structure": "a calculated one from the Alexandria database"}, "ground_state": {"method": "r²SCAN", "program": "our DFT code", "energy_above_hull_meV_per_atom": 38, "magnetic_order": "antiferromagnetic"}, "notes_on_the_results": {"notes": ["Within 1.5 eV of the Fermi level the density of states, per eV and atom and averaged over about 0.1 eV, is highest (0.79) at −0.55 eV. It stays above half of that from −1.23 to +0.62 eV. Within 1.5 eV of the Fermi level it is lowest (0.23) at the upper end of that range."]}, "run_times": {"this_property": ["Our DFT code, r²SCAN single point with density of states (20 atoms, 144 k-points, 847-point k-mesh for the density of states, spin-polarised): 77 s on 16 vCPUs (AMD EPYC)."]}}